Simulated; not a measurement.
{"formula": "AlPS4", "space_group": "P222", "property": "Seebeck coefficient against doping and temperature", "of": {"carriers": "electrons"}, "method": {"name": "Boltzmann equation at a constant relaxation time, on HSE06's bands with spin–orbit coupling, as our own script fitted them to its levels and r²SCAN's", "program": "The DFT code and BoltzTraP2 26.3.1", "known_error": "In our only tests with gaps over 1 eV in r²SCAN, on three oxides and TiCoSb, whose gaps reach 2.2 eV, it fell short of all 14 measured coefficients, typically by a third. Our checks add no k-points between the lines that a note describes, so a value can occasionally be off by several times what they show, above all where many bands cross near an edge, as in a supercell."}, "notes": ["Each mass is that of one parabolic band with as many electrons and the same conductivity or Seebeck coefficient.", "The values without an axis are for grains of all orientations side by side.", "While one sign of carrier conducts, the coefficient depends on how the relaxation time changes with energy, and not on its length. The second set of values has scattering in proportion to the density of states, which in doped crystals missed measurements by more, nearly always falling short, and sometimes had the wrong sign.", "The highest power factor is sought among the dopings of 10¹⁷ to 10²¹ per cm³ that give the coefficient the carriers' own sign, and leave the Fermi level within 0.5 eV of the gap.", "Doping only moves the Fermi level in the static crystal's bands, which is crude at 10²¹ per cm³. Phonon drag and polarons are left out, and whether the crystal can be so doped or so heated isn't calculated.", "The remaining notes are on the crystal's structure and ground state.", "A real form can lie above another if it is made at high pressure or temperature. DFT can also misrank two forms, as r²SCAN puts rutile above anatase, and hcp Co above bcc.", "The gap in r²SCAN+rVV10 is typically 20 to 30% too narrow, by our tests."], "caution": "The crystal's structure or ground state is in some doubt; see the notes after the results.", "values": {"net_doping_per_cm3": [1e+18, 1e+19, 1e+20, 1e+21], "seebeck_coefficient_microvolt_per_K": {"300 K": [-664, -466, -272, -94], "600 K": [-734, -536, -338, -143], "900 K": [-764, -566, -367, -168]}, "seebeck_coefficient_with_scattering_by_density_of_states_microvolt_per_K": {"300 K": [-603, -406, -224, -75], "600 K": [-700, -502, -306, -118], "900 K": [-740, -542, -344, -150]}, "seebeck_coefficient_by_axis_microvolt_per_K": {"a": {"300 K": [-661, -464, -269, -93], "600 K": [-733, -534, -337, -143], "900 K": [-762, -564, -366, -166]}, "b": {"300 K": [-673, -475, -282, -96], "600 K": [-739, -540, -342, -145], "900 K": [-773, -575, -376, -180]}, "c": {"300 K": [-658, -460, -267, -97], "600 K": [-730, -532, -334, -138], "900 K": [-754, -556, -357, -154]}}, "conductivity_over_relaxation_time_1e18_per_ohm_m_s": {"300 K": [0.013, 0.13, 1.2, 12], "600 K": [0.011, 0.11, 1.1, 10], "900 K": [0.0099, 0.099, 0.98, 9.1]}, "conductivity_over_relaxation_time_by_axis_1e18_per_ohm_m_s": {"a": {"300 K": [0.024, 0.23, 2.3, 21], "600 K": [0.021, 0.21, 2.0, 19], "900 K": [0.018, 0.18, 1.8, 17]}, "b": {"300 K": [0.0088, 0.088, 0.87, 8.8], "600 K": [0.0083, 0.083, 0.82, 7.9], "900 K": [0.0075, 0.075, 0.75, 7.0]}, "c": {"300 K": [0.0056, 0.056, 0.54, 4.9], "600 K": [0.0048, 0.048, 0.48, 4.5], "900 K": [0.0041, 0.041, 0.41, 3.7]}}, "fermi_level_above_the_conduction_band_bottom_eV": {"300 K": [-0.13, -0.07, -0.01, 0.09], "600 K": [-0.32, -0.2, -0.08, 0.07], "900 K": [-0.53, -0.35, -0.17, 0.03]}, "conductivity_mass_in_electron_masses": {"300 K": [2.2, 2.2, 2.3, 2.4], "600 K": [2.5, 2.5, 2.5, 2.7], "900 K": [2.9, 2.9, 2.9, 3.1]}, "seebeck_mass_in_electron_masses": {"300 K": [3.7, 3.7, 3.8, 3.3], "600 K": [3.2, 3.2, 3.2, 2.8], "900 K": [2.7, 2.7, 2.7, 2.4]}, "highest_power_factor_over_relaxation_time_1e10_W_per_m_K2_s": {"300 K": 12, "600 K": 22, "900 K": 26}, "doping_at_that_power_factor_per_cm3": {"300 K": 4e+20, "600 K": 7e+20, "900 K": 8e+20}, "seebeck_coefficient_at_that_power_factor_microvolt_per_K": {"300 K": -159, "600 K": -175, "900 K": -188}, "gap_of_these_bands_eV": 3.67}, "structure": {"cell": {"a": 5.639, "b": 5.643, "c": 9.51}, "sites": [["Al", "1a", 0, 0, 0], ["Al", "1f", 0.5, 0, 0.5], ["P", "1b", 0.5, 0, 0], ["P", "1h", 0.5, 0.5, 0.5], ["S", "4u", 0.275, 0.2076, 0.8816], ["S", "4u", 0.2889, 0.2761, 0.3838]], "relaxed_in": "r²SCAN+rVV10", "starting_structure": "a measured one from the Crystallography Open Database"}, "ground_state": {"method": "r²SCAN+rVV10", "program": "dft", "energy_above_hull_meV_per_atom": 23, "magnetic_order": "none"}, "notes_on_the_results": {"notes": ["The bands are r²SCAN's, corrected by a fit to HSE06's own levels at 56 k-points. Near the edges the fit misses a point that is left out of it by about 3 meV, on average.", "The bands have a gap of 3.67 eV, against a gap of 2.89 eV in r²SCAN with spin–orbit coupling.", "Within 0.3 eV of their bottom, the conduction bands have minima at a point near k = (0.5, 0.4, 0) (2 valleys), at the zone-boundary point k = (0.5, 0.5, 0) (one valley, 0.07 eV higher) and at Γ (one valley, 0.20 eV higher). Here k is in the reciprocal axes of the conventional cell. Valleys with a barrier of under 15 meV between them count as one. Where two bands cross, the interpolation can make the crossing look like a valley.", "The sums count the calculated bands' states within 1.2 eV of the band edges, with BoltzTraP2's limit on the Fermi function's argument (fd._FD_XMAX) set to 60. For the second set, our script finds the mean squared velocity at each energy in bins of 0.005 meV, on up to eight randomly shifted k-meshes.", "BoltzTraP2 interpolated the bands from 368 k-points that symmetry leaves distinct, and misses further points near the edges by about 1 meV. The crystal's lattice planes lie up to 9.5 Å apart, so each k-point near a band edge was put on a line of 12 across the zone, at right angles to those planes. As a check, the sums were repeated with lines of half as many, and with a Fourier series that is smoother from one line to the next, each time with other random shifts. That changes the given tables of Seebeck coefficients and conductivities by 1% or less, with a coefficient's size taken as at least 86 μV/K and at most 500.", "The remaining notes are on the crystal's structure and ground state.", "Its volume ends 5% larger than in the measured structure from which it began, which is beyond the usual error.", "The crystal lies 23 meV per atom above another structure of this formula, one built by analogy with a form of GaPS₄, in space group P2_1/c."]}, "run_times": {"this_property": ["r²SCAN single point, 2 runs (12 atoms): 9 s (36 k-points) and 13 s (120 k-points) on 4 vCPUs (AMD EPYC).", "r²SCAN single point with band energies (12 atoms, 36 k-points, bands at 74 k-points): 8 s on 16 vCPUs (AMD EPYC).", "r²SCAN single point with band energies (12 atoms, 36 k-points, bands at 22 k-points): 13 s on 4 vCPUs (AMD EPYC).", "r²SCAN+SOC single point with band energies, 6 runs (12 atoms, 36 k-points): from 7 s (bands at 10 k-points) to 35 s (bands at 129 k-points) on 16 vCPUs (AMD EPYC), summing to 83 s.", "Gaussian-process model of a hybrid's correction to the bands, 3 runs: 1 to 3 s each on 4 vCPUs (Intel Xeon), summing to 6 s.", "HSE06+SOC single point with band energies, 2 runs (12 atoms, 18 k-points, light settings): 95 s (bands at 20 k-points) and 2.5 min (bands at 28 k-points) on 16 vCPUs (AMD EPYC).", "r²SCAN+SOC single point with band energies, 2 runs (12 atoms, 36 k-points): 2.4 min (bands at 112 k-points) and 2.8 min (bands at 111 k-points) on 16 vCPUs (Intel Xeon).", "BoltzTraP2, band interpolation and Boltzmann transport, 3 runs (12 atoms, 24 bands): from 27 s (368 irreducible k-points) to 39 s (208 irreducible k-points) on 4 vCPUs (AMD EPYC), summing to 1.7 min.", "BoltzTraP2, band interpolation and search for valleys (12 atoms, 24 bands, 151 irreducible k-points): 3 s on 4 vCPUs (AMD EPYC).", "Together these used 3.1 vCPU-hours."]}}